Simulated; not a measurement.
{"material": "amorphous Ni₆₁Si₂₃Mg₁₆", "nominal_atomic_percent": {"Mg": 16.0, "Ni": 61.0, "Si": 23.0}, "how_its_cells_were_made": "The learned potential PET-MAD-S 1.6 cooled 6 melts of about 100 atoms (starting temperature 1700 to 1900 K) at 19 to 21 K/ps, with its pressure corrected to DFT's, to 45% of their starting temperature, and then to 300 K in a few ps. VASP, in r²SCAN at one k-point, without spin, then relaxed each glass's atoms and volume at 0 K. So fast a quench leaves more disorder than a real glass has, and the composition may really crystallise or unmix.", "cells": 6, "density": {"method": "The volume that VASP's r²SCAN gave after the learned potential's quench.", "known_error": "Against 31 measured amorphous metals it was 3% high on average, and its root-mean-square error in a change was 9%.", "g_per_cm3": 6.39}, "resistivity": {"method": "Calculated by the Kubo–Greenwood formula, in r²SCAN without spin, by our plane-wave PAW DFT code, at 500 eV on a shifted 3×3×3 mesh. The formula's delta function is broadened to a half-width of 0.1 eV at 1/e of its height. The cells' conductivities are averaged over the axes and then over the cells. The structure is VASP's relaxed one, with no thermal motion, so the temperature enters only by the Fermi function. Spin–orbit coupling, localisation beyond the cell, and a real sample's impurities, voids and surfaces are left out.", "known_error": "It narrowly missed our bar on 93 measured amorphous metals with under 40% of Mn, Fe and Co. It was about 10% low on average, and the root-mean-square error of the logarithm was 26% (32% among films), against 53% for one constant. By a split made afterwards, the 71 that are based on transition metals give 21% against 28%, with 83% of clearly different pairs in the right order, where our bar is 85%. All ten that measure over 300 µΩ cm came out at 0.4 to 0.7 of that. Only one of the 93 held nitrogen, and none was a boride or phosphide of an early transition metal.", "numerical_tests": "In tests on other cells, a 4×4×4 mesh moved seven resistivities by −2 to +7%. In PBEsol, 200 atoms moved three glasses' by about 1%, and raised a better conductor's by 19%. Our own sum on VASP's matrix elements agreed within 3% in three cells, in r²SCAN and PBEsol.", "cautions": ["Some of these results are doubtful; see the notes after them."], "at_300_k_microohm_cm": 122.0, "its_standard_error_over_the_cells": 4.0, "by_cell_microohm_cm": {"1": 138.0, "2": 127.0, "3": 123.0, "4": 123.0, "5": 107.0, "6": 119.0}, "at_other_broadenings_microohm_cm": {"0.05 eV": 129.0, "0.2 eV": 128.0, "0.4 eV": 143.0}, "notes_on_the_results": {"cautions": ["In cells 3, 4 and 5, the program found no broadening at which the conductivity is level at 300 K.", "Among the checked alloys that were calculated at 100 to 200 µΩ cm, one constant did as well as this method (22%), so a small difference from another such alloy may not be real."]}}, "thermal_conductivity": {"method": "The electrons' part is from the same Kubo–Greenwood sums, in r²SCAN without spin, by our plane-wave PAW DFT code. The vibrations' part is by the harmonic theory of Allen and Feldman, in r²SCAN without spin, by our plane-wave PAW DFT code. That relaxed the atoms of cells 1 and 2 again, and found the force constants by perturbation theory, at 500 eV and Γ with the levels smeared by 0.2 eV. They were interpolated to 4×4×4 wavevectors, and the theory's delta function was given a standard deviation of 0.7 to 0.71 meV. The structure is frozen at every temperature. Anharmonicity and the long free paths of sound waves are left out.", "known_error": "It failed our check on 17 totals from laboratories, with a root-mean-square error of the logarithm of 44%, against 42% for a guess from one resistivity for all. Without one paper's three Fe–Sn films, whose values are indirect, those are 27 and 39%. By a split made afterwards, the seven non-magnetic ones, all bulk glasses of Zr or Pd, give 9 and 15%, but are too few to judge by. The electrons' part has the resistivity's error. In five non-magnetic glasses the vibrations' part was 0.4 to 0.8 of what the measured total leaves after the Wiedemann–Franz law. Only room temperature was compared.", "total_at_300_k_w_per_m_k": 6.62, "electrons_part_at_300_k_w_per_m_k": 5.88, "their_lorenz_number_v2_per_k2": 2.39e-08, "vibrations_part_at_300_k_w_per_m_k": 0.73, "total_by_temperature_w_per_m_k": {"100 K": 2.52, "150 K": 3.62, "200 K": 4.65, "250 K": 5.65, "300 K": 6.62, "400 K": 8.5, "500 K": 10.3, "600 K": 12.2}}, "thermopower": {"method": "The same Kubo–Greenwood sums, in r²SCAN without spin, by our plane-wave PAW DFT code.", "known_error": "It isn't converged in the mesh or the broadening, and halving or doubling that flipped its sign in about a third of 270 alloys. In three papers' nine glasses, eight of them based on Ca or Ga, its sign was right, and its root-mean-square error was 4 µV/K, against 6 for guessing zero. It didn't follow their changes with composition.", "at_300_k_microvolt_per_k": -1.2, "its_standard_error_over_the_cells": 2.0, "at_other_broadenings_microvolt_per_k": {"0.05 eV": -3.6, "0.2 eV": 1.0}}, "density_of_states": {"method": "Our sums over the same levels, in r²SCAN without spin, by our plane-wave PAW DFT code, each broadened by exp(−x²/s²) with s = 0.15 eV, and counting both spins.", "known_error": "It wasn't checked against measurements. A measured Sommerfeld coefficient is larger than the bare one, by the electrons' coupling to vibrations and spins.", "at_the_fermi_level_per_ev_and_atom": 0.54, "bare_sommerfeld_coefficient_mj_per_k2_and_mole_of_atoms": 1.3, "by_depth_below_the_fermi_level_per_ev_and_atom": {"0.5 eV": 0.97, "1 eV": 1.83, "1.5 eV": 1.98, "2 eV": 1.7, "2.5 eV": 1.74, "3 eV": 1.55, "3.5 eV": 0.98, "4 eV": 0.66, "4.5 eV": 0.55, "5 eV": 0.39, "5.5 eV": 0.32, "6 eV": 0.29, "6.5 eV": 0.27, "7 eV": 0.21, "7.5 eV": 0.01, "8 eV": 0.0}}, "thermodynamics": {"method": "Our harmonic sums over the modes of cells 1 and 2, in r²SCAN without spin, by our plane-wave PAW DFT code, at constant volume and with no part for electrons or spins.", "known_error": "They weren't checked against measurements. They leave out anharmonicity, expansion, the glass transition and the configurational entropy.", "heat_capacity_j_per_g_k": {"100 K": 0.26, "150 K": 0.366, "200 K": 0.426, "250 K": 0.461, "300 K": 0.482, "400 K": 0.506, "500 K": 0.518, "600 K": 0.525}, "vibrational_entropy_at_300_k_j_per_k_and_mole_of_atoms": 27.2, "zero_point_energy_mev_per_atom": 42.4}, "run_times": ["r²SCAN ground state and Kubo–Greenwood sums in our DFT code, 6 runs (100 atoms): 153 to 192 s each on 16 vCPUs (AMD EPYC).", "r²SCAN relaxation, perturbation theory and Allen–Feldman sums in our DFT code, 2 runs (100 atoms): 560 to 649 s each on 16 vCPUs (AMD EPYC)."]}